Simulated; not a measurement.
{"material": "amorphous Ga₃₇Mg₂₉In₂₈Sn₆ oxide", "nominal_atomic_percent": {"Ga": 15.51, "In": 11.74, "Mg": 12.16, "O": 58.07, "Sn": 2.52}, "how_its_cells_were_made": "The learned potential PET-MAD-S 1.6 cooled 6 melts of about 99 atoms (starting temperature 3100 to 3800 K) at 67 to 83 K/ps, with its pressure corrected to DFT's, to 45% of their starting temperature, and then to 300 K in a few ps. VASP, in r²SCAN+rVV10 without spin, then relaxed each glass's atoms and volume at 0 K. Springs kept the hot anions from pairing. So fast a quench leaves more disorder than a real glass has, and the composition may really crystallise or unmix.", "cell": "Number 6 of 6. One cell's values scatter about the glass's.", "atoms_in_the_cell": {"Ga": 14, "In": 12, "Mg": 12, "O": 57, "Sn": 3}, "structure": {"method": "A learned potential's quench, last relaxed in r²SCAN+rVV10 by our DFT code.", "cubic_cell_side_angstrom": 10.573, "positions_angstrom": {"Ga": [[9.49, 4.44, 2.01], [8.49, 6.54, 9.85], [6.57, 3.36, 6.52], [6.44, 4.3, 0.39], [3.95, 2.12, 0.87], [0.96, 6.17, 7.46], [9.09, 4.29, 8.45], [6.7, 1.57, 4.17], [1.32, 0.45, 5.68], [1.8, 2.35, 3.64], [0.89, 6.92, 1.76], [0.83, 5.45, 4.77], [5.67, 6.87, 9.41], [6.05, 8.42, 6.74]], "In": [[1.45, 3.12, 7.28], [0.49, 9.01, 9.7], [3.24, 4.93, 2.45], [8.38, 7.74, 1.83], [3.77, 5.02, 5.57], [6.57, 4.96, 3.57], [0.43, 8.3, 4.71], [9.42, 0.02, 3.19], [3.12, 8.96, 7.51], [9.42, 3.24, 5.39], [5.83, 0.88, 8.71], [9.65, 1.15, 8.7]], "Mg": [[6.66, 8.83, 4.02], [1.36, 3.99, 10.3], [2.35, 0.9, 9.17], [2.58, 6.61, 9.89], [3.52, 7.9, 4.34], [4.19, 3.78, 8.69], [4.02, 1.55, 6.2], [7.87, 9.22, 9.18], [3.94, 0.15, 3.17], [5.38, 7.02, 1.86], [10.5, 1.59, 1.14], [8.55, 6.65, 6.81]], "O": [[7.75, 8.25, 5.83], [5.75, 2.39, 0.39], [0.12, 3.46, 1.09], [10.45, 3.11, 8.82], [4.25, 6.16, 3.8], [5.92, 2.86, 8.17], [10.23, 10.19, 5.24], [2.16, 9.23, 5.59], [2.3, 6.36, 6.02], [5.67, 1.04, 2.77], [10.02, 8.62, 2.88], [5.5, 10.14, 10.48], [7.36, 9.51, 2.15], [4.76, 7.66, 7.85], [7.68, 4.29, 1.89], [0.45, 0.54, 10.15], [4.28, 7.4, 0.07], [1.66, 8.2, 0.72], [6.79, 9.95, 7.57], [8.03, 4.68, 9.89], [1.32, 0.99, 7.49], [3.99, 0.4, 7.74], [6.91, 6.94, 0.39], [2.98, 2.65, 9.9], [2.02, 5.01, 8.68], [0.68, 2.22, 5.26], [7.8, 0.62, 9.77], [1.55, 7.68, 8.4], [3.25, 0.47, 1.32], [7.6, 3.15, 4.39], [6.93, 7.01, 3.21], [2.91, 1.08, 4.64], [9.77, 6.06, 8.46], [7.31, 7.3, 8.42], [2.68, 9.62, 9.48], [4.17, 8.77, 2.56], [9.17, 8.27, 10.37], [5.25, 5.09, 9.61], [3.11, 2.87, 2.3], [5.81, 4.8, 5.59], [8.62, 1.36, 1.83], [2.19, 4.19, 4.22], [5.06, 8.82, 5.24], [8.18, 4.38, 6.84], [9.52, 9.66, 8.04], [5.81, 1.83, 5.72], [0.67, 1.08, 2.84], [5.26, 4.95, 1.79], [1.48, 6.86, 3.51], [9.8, 6.2, 1.34], [0.32, 4.56, 6.44], [8.73, 1.6, 6.82], [10.3, 6.83, 5.89], [9.96, 4.64, 3.82], [3.46, 3.34, 6.85], [2.0, 5.55, 0.92], [7.71, 0.05, 4.53]], "Sn": [[6.87, 0.64, 1.1], [8.48, 10.18, 6.36], [3.67, 9.24, 0.61]]}}, "density": {"method": "The volume that VASP's r²SCAN+rVV10 gave after the learned potential's quench.", "known_error": "It was 4% from the measured density (root mean square) in 45 oxide glasses and dense films.", "g_per_cm3": 5.5}, "thermal_conductivity": {"method": "Calculated by the harmonic theory of Allen and Feldman, in r²SCAN+rVV10 without spin, by our plane-wave PAW DFT code. That relaxed the cell's atoms again at its volume, to 0.003 eV/Å, and found its force constants by perturbation theory, at 500 eV and Γ. They were interpolated to 4×4×4 wavevectors, with the long-ranged forces of the Born charges. A mode's diffusivity sums its couplings to the others by the heat flux, and we gave that sum's delta function a Gaussian's standard deviation of 1.2 meV, which is four spacings of the lower half of the modes. The modes have Bose–Einstein statistics, and the structure is frozen at every temperature. Anharmonicity, the long free paths of sound waves, any electrons' heat and a film's interfaces are left out.", "known_error": "It usually reads low, and it failed its check on films. For about 55 bulk oxide glasses at room temperature, it gave a median 0.8 of the measured value, and 0.65 to 1.1 for eight in ten. About a quarter of those were measured as diffusivities, which we multiplied by our own heat capacities. For 19 oxide and nitride films the median was 0.8 too, but that range was 0.5 to 1.6, and it predicted the changes between one laboratory's films no better than assuming none. In–Zn and In–Ga–Zn oxides read 0.45 to 0.75, and no oxide of Hf or Zr could be checked. Other temperatures are nearly unchecked, and the cold values can be much lower still, as Si₃N₄'s was at 100 K.", "at_300_k_w_per_m_k": 0.89, "along_x_y_and_z_at_300_k_w_per_m_k": [0.877, 0.833, 0.96], "by_temperature_w_per_m_k": {"100 K": 0.449, "150 K": 0.623, "200 K": 0.746, "250 K": 0.831, "300 K": 0.89, "400 K": 0.961, "500 K": 1.0, "600 K": 1.02}}, "dielectric_response": {"method": "Perturbation theory in r²SCAN+rVV10 by our DFT code, on a shifted 2×2×2 mesh, with the ions' part from the harmonic modes at Γ. One soft mode can dominate that part in a cell.", "known_error": "These weren't themselves checked against measurements. In 356 oxide cells both constants were a median 2% above those of a method in VASP, whose static constant erred by about 25% against measured oxides. That one was 1.6 to 1.8 times too high for five of nine films with much La or Zr, and only 0.4 to 0.6 of the four highest measured constants, those of Nb₂O₅, SrTa₂O₆, LaLuO₃ and a bismuth borate.", "electronic_dielectric_constant": 3.78, "static_dielectric_constant": 13.4, "mean_born_charges_e": {"Ga": 2.97, "In": 3.16, "Mg": 2.07, "O": -2.04, "Sn": 3.95}}, "run_times": ["r²SCAN+rVV10 relaxation, perturbation theory with a field and Allen–Feldman sums in our DFT code (98 atoms): 530 s on 16 vCPUs (AMD EPYC)."]}